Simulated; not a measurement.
{"material": "amorphous Nb₀.₇Ga₀.₃O₂.₂ on GaN", "family": "amorphous insulators on GaN and silicon carbide", "design": {"channel": "GaN", "host": "Nb", "guest": "Ga", "share": 0.3, "nitrogen": 0}, "what": "one periodic stack of amorphous Nb₀.₇Ga₀.₃O₂.₂ and GaN(0001), with two interfaces", "formula": "Ga130Nb24H18N120O84", "method": "Quenched from the melt with the learned potential PET-MAD, and partly relaxed in r²SCAN with the channel's inner planes held. The barriers use this stack's line-up, HSE06 edges for the channel, and dielectric-dependent PBE0 edges for the vibrating glass. The channel is two mirrored halves, whose backs are capped with hydrogen and face each other across a gap.", "check_against_measurements": {"summary": "Barriers for holes were compared with 18 photoemission values from three groups, mostly of simple oxides on GaN. A change of insulator within one group's values was 0.63 eV off, against 1.03 eV for predicting no change, but among the metal oxides alone it was hardly better than predicting no change. Barriers for electrons failed the same check (1.6 eV off, no better than no change), and oxynitrides, the interface's own dipole and the other properties are unchecked.", "properties": {"barrier for holes": {"bar": "missed, with an error in a change of 0.63 eV, where 0.5 was allowed and predicting no change gives 1.03", "least_change_taken_as_resolved": "0.65 eV"}}, "failed": {"barrier for electrons": "an error in a change of 1.63 eV, against a bar of 0.50 and 1.60 for predicting no change"}}, "known_limit": "Against 12 measured cases on GaN and SiC, ten of this method's conduction edges were within about 0.8 eV, as often high as low. MgO's was about 3 eV too low, and that of an oxide of Al and Ti 1.5 eV too high. So a change in the barrier for electrons between insulators was no better than predicting none.", "caveats": ["By our own rule, a cell is partly crystallised if its cations' strongest Bragg peak is over half a perfect crystal's. Glassy ones have 0.15 to 0.4 of it, and some lie between.", "The hybrid's gaps of these glasses can miss those of real films by about 2 eV either way. Silica's is 9.9 eV against a measured 8.9 (Afanas'ev and Stesmans, 2000), and MgO's barriers on GaN are 2.3 eV for holes and 0.1 for electrons, against a measured 1.2 and 2.8 (Supardan and colleagues, 2019)."], "quench_ps": 13.8, "partly_crystallised": false, "strongest_bragg_peak_of_the_cations": 0.315, "barriers_ev": {"electrons": 0.868, "holes": 1.647}, "r2scan_gap_at_one_k_point_ev": 2.376, "largest_force_left_ev_angstrom": 0.345, "structure_from_learned_potential": {"lattice_angstrom": [[9.567, 5.524, 0.0], [-9.567, 5.524, 0.0], [0.0, 0.0, 50.997]], "sites_fractional": [["Ga", 0.0086, 0.5048, 0.549], ["Ga", 0.1704, 0.8351, 0.5495], ["Ga", 0.0018, 0.9971, 0.5501], ["Ga", 0.1693, 0.3381, 0.5468], ["Ga", 0.3371, 0.6702, 0.5489], ["Ga", 0.3347, 0.1668, 0.5507], ["Ga", 0.5008, 0.5, 0.5513], ["Ga", 0.6693, 0.8349, 0.5519], ["Ga", 0.5028, 0.0053, 0.5495], ["Ga", 0.6732, 0.34, 0.5494], ["Ga", 0.8395, 0.6677, 0.551], ["Ga", 0.8334, 0.1684, 0.5527], ["N", 0.1717, 0.6708, 0.5363], ["N", 0.3349, 0.0032, 0.5372], ["N", 0.1677, 0.1667, 0.5378], ["N", 0.3398, 0.5051, 0.5366], ["N", 0.5057, 0.8386, 0.5381], ["N", 0.5016, 0.3339, 0.5382], ["N", 0.6693, 0.6667, 0.5394], ["N", 0.8357, 0.0027, 0.5392], ["N", 0.6715, 0.171, 0.5376], ["N", 0.8399, 0.5036, 0.537], ["N", 0.0027, 0.8326, 0.5368], ["N", 0.9985, 0.3321, 0.5377], ["Ga", 0.1671, 0.6674, 0.4987], ["Ga", 0.3334, 0.0004, 0.4992], ["Ga", 0.1667, 0.1656, 0.4993], ["Ga", 0.3351, 0.5014, 0.4987], ["Ga", 0.5012, 0.8343, 0.4996], ["Ga", 0.5, 0.3333, 0.4996], ["Ga", 0.6672, 0.6667, 0.5002], ["Ga", 0.8335, 0.0007, 0.5002], ["Ga", 0.6679, 0.1674, 0.4995], ["Ga", 0.8343, 0.5009, 0.4992], ["Ga", 0.0002, 0.8327, 0.4991], ["Ga", 0.9984, 0.3325, 0.4993], ["N", 0.0, 0.5, 0.4867], ["N", 0.1667, 0.8333, 0.4867], ["N", 0.0, 0.0, 0.4867], ["N", 0.1667, 0.3333, 0.4867], ["N", 0.3333, 0.6667, 0.4867], ["N", 0.3333, 0.1667, 0.4867], ["N", 0.5, 0.5, 0.4867], ["N", 0.6667, 0.8333, 0.4867], ["N", 0.5, 0.0, 0.4867], ["N", 0.6667, 0.3333, 0.4867], ["N", 0.8333, 0.6667, 0.4867], ["N", 0.8333, 0.1667, 0.4867], ["Ga", 0.0, 0.5, 0.4483], ["Ga", 0.1667, 0.8333, 0.4483], ["Ga", 0.0, 0.0, 0.4483], ["Ga", 0.1667, 0.3333, 0.4483], ["Ga", 0.3333, 0.6667, 0.4483], ["Ga", 0.3333, 0.1667, 0.4483], ["Ga", 0.5, 0.5, 0.4483], ["Ga", 0.6667, 0.8333, 0.4483], ["Ga", 0.5, 0.0, 0.4483], ["Ga", 0.6667, 0.3333, 0.4483], ["Ga", 0.8333, 0.6667, 0.4483], ["Ga", 0.8333, 0.1667, 0.4483], ["N", 0.1667, 0.6667, 0.4358], ["N", 0.3333, 1.0, 0.4358], ["N", 0.1667, 0.1667, 0.4358], ["N", 0.3333, 0.5, 0.4358], ["N", 0.5, 0.8333, 0.4358], ["N", 0.5, 0.3333, 0.4358], ["N", 0.6667, 0.6667, 0.4358], ["N", 0.8333, 1.0, 0.4358], ["N", 0.6667, 0.1667, 0.4358], ["N", 0.8333, 0.5, 0.4358], ["N", 0.0, 0.8333, 0.4358], ["N", 1.0, 0.3333, 0.4358], ["Ga", 0.1667, 0.6667, 0.3974], ["Ga", 0.3333, 1.0, 0.3974], ["Ga", 0.1667, 0.1667, 0.3974], ["Ga", 0.3333, 0.5, 0.3974], ["Ga", 0.5, 0.8333, 0.3974], ["Ga", 0.5, 0.3333, 0.3974], ["Ga", 0.6667, 0.6667, 0.3974], ["Ga", 0.8333, 1.0, 0.3974], ["Ga", 0.6667, 0.1667, 0.3974], ["Ga", 0.8333, 0.5, 0.3974], ["Ga", 0.0, 0.8333, 0.3974], ["Ga", 1.0, 0.3333, 0.3974], ["N", 0.0, 0.5, 0.3848], ["N", 0.1667, 0.8333, 0.3848], ["N", 0.0, 0.0, 0.3848], ["N", 0.1667, 0.3333, 0.3848], ["N", 0.3333, 0.6667, 0.3848], ["N", 0.3333, 0.1667, 0.3848], ["N", 0.5, 0.5, 0.3848], ["N", 0.6667, 0.8333, 0.3848], ["N", 0.5, 0.0, 0.3848], ["N", 0.6667, 0.3333, 0.3848], ["N", 0.8333, 0.6667, 0.3848], ["N", 0.8333, 0.1667, 0.3848], ["Ga", 0.0, 0.5, 0.3465], ["Ga", 0.1667, 0.8333, 0.3465], ["Ga", 0.0, 0.0, 0.3465], ["Ga", 0.1667, 0.3333, 0.3465], ["Ga", 0.3333, 0.6667, 0.3465], ["Ga", 0.3333, 0.1667, 0.3465], ["Ga", 0.5, 0.5, 0.3465], ["Ga", 0.6667, 0.8333, 0.3465], ["Ga", 0.5, 0.0, 0.3465], ["Ga", 0.6667, 0.3333, 0.3465], ["Ga", 0.8333, 0.6667, 0.3465], ["Ga", 0.8333, 0.1667, 0.3465], ["N", 0.1667, 0.6667, 0.3339], ["N", 0.3333, 1.0, 0.3339], ["N", 0.1667, 0.1667, 0.3339], ["N", 0.3333, 0.5, 0.3339], ["N", 0.5, 0.8333, 0.3339], ["N", 0.5, 0.3333, 0.3339], ["N", 0.6667, 0.6667, 0.3339], ["N", 0.8333, 1.0, 0.3339], ["N", 0.6667, 0.1667, 0.3339], ["N", 0.8333, 0.5, 0.3339], ["N", 0.0, 0.8333, 0.3339], ["N", 1.0, 0.3333, 0.3339], ["H", 0.3333, 1.0, 0.3139], ["H", 0.1667, 0.1667, 0.3139], ["H", 0.3333, 0.5, 0.3139], ["H", 0.5, 0.8333, 0.3139], ["H", 0.6667, 0.6667, 0.3139], ["H", 0.6667, 0.1667, 0.3139], ["H", 0.8333, 0.5, 0.3139], ["H", 0.0, 0.8333, 0.3139], ["H", 1.0, 0.3333, 0.3139], ["Ga", 0.9989, 0.5006, 0.0002], ["Ga", 0.1639, 0.8298, 0.002], ["Ga", 0.0005, 0.9986, 0.9998], ["Ga", 0.1689, 0.337, 0.9996], ["Ga", 0.3319, 0.6678, 0.0011], ["Ga", 0.3343, 0.1672, 0.0019], ["Ga", 0.5032, 0.4989, 0.0001], ["Ga", 0.6661, 0.8336, 0.0], ["Ga", 0.4923, 0.9978, 0.9981], ["Ga", 0.6681, 0.3332, 0.9986], ["Ga", 0.8332, 0.669, 0.0008], ["Ga", 0.8327, 0.1663, 0.0], ["N", 0.1642, 0.6637, 0.0139], ["N", 0.3302, 0.9988, 0.0134], ["N", 0.1654, 0.1681, 0.0119], ["N", 0.3372, 0.5018, 0.0124], ["N", 0.5003, 0.8356, 0.0118], ["N", 0.5039, 0.334, 0.0132], ["N", 0.6656, 0.6685, 0.013], ["N", 0.8336, 0.0003, 0.0121], ["N", 0.6631, 0.1631, 0.0113], ["N", 0.832, 0.5004, 0.0122], ["N", 0.9993, 0.8347, 0.0136], ["N", 0.9993, 0.3319, 0.0126], ["Ga", 0.166, 0.6659, 0.0515], ["Ga", 0.3335, 0.9998, 0.0512], ["Ga", 0.1662, 0.167, 0.0506], ["Ga", 0.3343, 0.5002, 0.0507], ["Ga", 0.5004, 0.8342, 0.0505], ["Ga", 0.5015, 0.3341, 0.051], ["Ga", 0.6665, 0.6669, 0.051], ["Ga", 0.8335, 0.0001, 0.0506], ["Ga", 0.6657, 0.1661, 0.0501], ["Ga", 0.833, 0.4998, 0.0506], ["Ga", 0.9999, 0.8336, 0.0513], ["Ga", 0.0, 0.3331, 0.0507], ["N", 0.0, 0.5, 0.0635], ["N", 0.1667, 0.8333, 0.0635], ["N", 0.0, 0.0, 0.0635], ["N", 0.1667, 0.3333, 0.0635], ["N", 0.3333, 0.6667, 0.0635], ["N", 0.3333, 0.1667, 0.0635], ["N", 0.5, 0.5, 0.0635], ["N", 0.6667, 0.8333, 0.0635], ["N", 0.5, 0.0, 0.0635], ["N", 0.6667, 0.3333, 0.0635], ["N", 0.8333, 0.6667, 0.0635], ["N", 0.8333, 0.1667, 0.0635], ["Ga", 0.0, 0.5, 0.1019], ["Ga", 0.1667, 0.8333, 0.1019], ["Ga", 0.0, 0.0, 0.1019], ["Ga", 0.1667, 0.3333, 0.1019], ["Ga", 0.3333, 0.6667, 0.1019], ["Ga", 0.3333, 0.1667, 0.1019], ["Ga", 0.5, 0.5, 0.1019], ["Ga", 0.6667, 0.8333, 0.1019], ["Ga", 0.5, 0.0, 0.1019], ["Ga", 0.6667, 0.3333, 0.1019], ["Ga", 0.8333, 0.6667, 0.1019], ["Ga", 0.8333, 0.1667, 0.1019], ["N", 0.1667, 0.6667, 0.1144], ["N", 0.3333, 1.0, 0.1144], ["N", 0.1667, 0.1667, 0.1144], ["N", 0.3333, 0.5, 0.1144], ["N", 0.5, 0.8333, 0.1144], ["N", 0.5, 0.3333, 0.1144], ["N", 0.6667, 0.6667, 0.1144], ["N", 0.8333, 1.0, 0.1144], ["N", 0.6667, 0.1667, 0.1144], ["N", 0.8333, 0.5, 0.1144], ["N", 0.0, 0.8333, 0.1144], ["N", 1.0, 0.3333, 0.1144], ["Ga", 0.1667, 0.6667, 0.1528], ["Ga", 0.3333, 1.0, 0.1528], ["Ga", 0.1667, 0.1667, 0.1528], ["Ga", 0.3333, 0.5, 0.1528], ["Ga", 0.5, 0.8333, 0.1528], ["Ga", 0.5, 0.3333, 0.1528], ["Ga", 0.6667, 0.6667, 0.1528], ["Ga", 0.8333, 1.0, 0.1528], ["Ga", 0.6667, 0.1667, 0.1528], ["Ga", 0.8333, 0.5, 0.1528], ["Ga", 0.0, 0.8333, 0.1528], ["Ga", 1.0, 0.3333, 0.1528], ["N", 0.0, 0.5, 0.1653], ["N", 0.1667, 0.8333, 0.1653], ["N", 0.0, 0.0, 0.1653], ["N", 0.1667, 0.3333, 0.1653], ["N", 0.3333, 0.6667, 0.1653], ["N", 0.3333, 0.1667, 0.1653], ["N", 0.5, 0.5, 0.1653], ["N", 0.6667, 0.8333, 0.1653], ["N", 0.5, 0.0, 0.1653], ["N", 0.6667, 0.3333, 0.1653], ["N", 0.8333, 0.6667, 0.1653], ["N", 0.8333, 0.1667, 0.1653], ["Ga", 0.0, 0.5, 0.2037], ["Ga", 0.1667, 0.8333, 0.2037], ["Ga", 0.0, 0.0, 0.2037], ["Ga", 0.1667, 0.3333, 0.2037], ["Ga", 0.3333, 0.6667, 0.2037], ["Ga", 0.3333, 0.1667, 0.2037], ["Ga", 0.5, 0.5, 0.2037], ["Ga", 0.6667, 0.8333, 0.2037], ["Ga", 0.5, 0.0, 0.2037], ["Ga", 0.6667, 0.3333, 0.2037], ["Ga", 0.8333, 0.6667, 0.2037], ["Ga", 0.8333, 0.1667, 0.2037], ["N", 0.1667, 0.6667, 0.2163], ["N", 0.3333, 1.0, 0.2163], ["N", 0.1667, 0.1667, 0.2163], ["N", 0.3333, 0.5, 0.2163], ["N", 0.5, 0.8333, 0.2163], ["N", 0.5, 0.3333, 0.2163], ["N", 0.6667, 0.6667, 0.2163], ["N", 0.8333, 1.0, 0.2163], ["N", 0.6667, 0.1667, 0.2163], ["N", 0.8333, 0.5, 0.2163], ["N", 0.0, 0.8333, 0.2163], ["N", 1.0, 0.3333, 0.2163], ["H", 0.3333, 1.0, 0.2363], ["H", 0.1667, 0.1667, 0.2363], ["H", 0.3333, 0.5, 0.2363], ["H", 0.5, 0.8333, 0.2363], ["H", 0.6667, 0.6667, 0.2363], ["H", 0.6667, 0.1667, 0.2363], ["H", 0.8333, 0.5, 0.2363], ["H", 0.0, 0.8333, 0.2363], ["H", 1.0, 0.3333, 0.2363], ["O", 0.08, 0.0301, 0.8616], ["Nb", 0.2001, 0.6674, 0.6096], ["Nb", 0.7792, 0.604, 0.8948], ["O", 0.0466, 0.213, 0.8293], ["Nb", 0.0096, 0.8353, 0.6101], ["O", 0.8703, 0.6614, 0.5867], ["O", 0.9288, 0.9483, 0.8114], ["O", 0.0127, 0.3815, 0.9238], ["O", 0.3862, 0.616, 0.7819], ["O", 0.8879, 0.4148, 0.814], ["O", 0.4671, 0.4623, 0.5874], ["Nb", 0.6048, 0.8633, 0.7369], ["O", 0.8303, 0.1563, 0.9626], ["O", 0.3869, 0.3614, 0.9219], ["Nb", 0.0432, 0.8237, 0.8505], ["Ga", 0.8363, 0.002, 0.9491], ["Nb", 0.4885, 0.4029, 0.8435], ["O", 0.3315, 0.4156, 0.7468], ["O", 0.2776, 0.5939, 0.6844], ["Nb", 0.3993, 0.6662, 0.8263], ["O", 0.701, 0.995, 0.7156], ["O", 0.7715, 0.2608, 0.9103], ["O", 0.3337, 0.8453, 0.6264], ["O", 0.3152, 0.5762, 0.9136], ["O", 0.0215, 0.3076, 0.6594], ["Nb", 0.7064, 0.8449, 0.6238], ["O", 0.203, 0.5454, 0.6334], ["O", 0.4353, 0.9717, 0.9635], ["O", 0.8835, 0.8048, 0.8733], ["O", 0.4098, 0.474, 0.8163], ["O", 0.1371, 0.8084, 0.9666], ["O", 0.6389, 0.4185, 0.8191], ["O", 0.1147, 0.5149, 0.8776], ["Nb", 0.9548, 0.353, 0.8877], ["O", 0.9909, 0.4753, 0.9644], ["O", 0.5029, 0.0489, 0.5844], ["O", 0.8363, 0.6989, 0.9652], ["O", 0.1676, 0.6832, 0.9232], ["O", 0.1888, 0.8463, 0.5859], ["O", 0.1491, 0.9377, 0.8228], ["Nb", 0.2963, 0.8846, 0.9375], ["O", 0.4798, 0.1639, 0.9194], ["O", 0.4228, 0.4711, 0.8698], ["Ga", 0.8766, 0.5038, 0.6029], ["Ga", 0.0619, 0.5001, 0.8017], ["O", 0.9865, 0.986, 0.9628], ["O", 0.8301, 0.286, 0.8559], ["O", 0.1122, 0.3886, 0.7812], ["Nb", 0.7841, 0.4447, 0.8412], ["O", 0.2072, 0.5478, 0.825], ["O", 0.1311, 0.6633, 0.7817], ["O", 0.5226, 0.684, 0.7188], ["Nb", 0.4893, 0.3055, 0.9414], ["O", 0.3632, 0.1985, 0.9667], ["O", 0.9288, 0.6522, 0.8353], ["O", 0.6669, 0.8296, 0.588], ["Nb", 0.2634, 0.7072, 0.8882], ["O", 0.7553, 0.0751, 0.8065], ["O", 0.2511, 0.6118, 0.7386], ["O", 0.6795, 0.5514, 0.8607], ["O", 0.1933, 0.3644, 0.5824], ["Nb", 0.7538, 0.9082, 0.8025], ["O", 0.595, 0.2936, 0.8615], ["Ga", 0.8647, 0.174, 0.8344], ["Nb", 0.1444, 0.1165, 0.8242], ["O", 0.6804, 0.8363, 0.9628], ["O", 0.3231, 0.6748, 0.5845], ["O", 0.2264, 0.2102, 0.7912], ["O", 0.9973, 0.9501, 0.585], ["O", 0.3179, 0.1689, 0.5885], ["O", 0.3916, 0.8089, 0.8072], ["O", 0.1663, 0.7884, 0.8699], ["Nb", 0.9113, 0.0006, 0.8796], ["O", 0.8084, 0.1685, 0.5894], ["O", 0.9943, 0.2087, 0.8835], ["O", 0.0348, 0.5236, 0.585], ["O", 0.6301, 0.6519, 0.9134], ["O", 0.1772, 0.9762, 0.6277], ["O", 0.0237, 0.6682, 0.6234], ["Nb", 0.304, 0.327, 0.6028], ["O", 0.3151, 0.3747, 0.639], ["O", 0.1868, 0.9545, 0.9272], ["O", 0.5633, 0.7249, 0.6411], ["O", 0.5107, 0.1495, 0.628], ["Ga", 0.4431, 0.5235, 0.904], ["O", 0.661, 0.4358, 0.9145], ["Nb", 0.3512, 0.0093, 0.6125], ["O", 0.3259, 0.223, 0.8397], ["Ga", 0.6616, 0.206, 0.6035], ["O", 0.8658, 0.5027, 0.8801], ["O", 0.9116, 0.7206, 0.9187], ["O", 0.77, 0.0349, 0.6371], ["Ga", 0.0088, 0.8365, 0.947], ["O", 0.7016, 0.3677, 0.5854], ["Nb", 0.2804, 0.397, 0.7814], ["Nb", 0.9125, 0.2112, 0.6264], ["O", 0.7916, 0.0038, 0.8557], ["O", 0.8605, 0.8146, 0.6316], ["O", 0.263, 0.3714, 0.6947], ["Ga", 0.6721, 0.6707, 0.9493], ["O", 0.3918, 0.8742, 0.906], ["O", 0.6096, 0.7603, 0.8206], ["O", 0.7185, 0.8687, 0.7657], ["O", 0.4544, 0.8845, 0.7512], ["Ga", 0.8348, 0.3188, 0.946], ["Nb", 0.3142, 0.7303, 0.772], ["Nb", 0.3329, 0.5423, 0.7161], ["O", 0.2993, 0.6719, 0.9657], ["Ga", 0.6201, 0.2642, 0.8955], ["O", 0.6778, 0.323, 0.962], ["Nb", 0.2119, 0.4267, 0.6628], ["Nb", 0.181, 0.5194, 0.944], ["O", 0.3961, 0.7163, 0.862], ["O", 0.1895, 0.3856, 0.9643], ["O", 0.0547, 0.1924, 0.616], ["O", 0.8341, 0.3427, 0.6247], ["O", 0.5428, 0.5026, 0.9645], ["O", 0.8485, 0.9732, 0.9144]]}, "structure_after_r2scan": {"lattice_angstrom": [[9.567, 5.524, 0.0], [-9.567, 5.524, 0.0], [0.0, 0.0, 50.997]], "sites_fractional": [["Ga", 0.0064, 0.5033, 0.5493], ["Ga", 0.1687, 0.8339, 0.5497], ["Ga", 0.9998, 0.9956, 0.5501], ["Ga", 0.1673, 0.3362, 0.5469], ["Ga", 0.3348, 0.6686, 0.5492], ["Ga", 0.3327, 0.1655, 0.5506], ["Ga", 0.4982, 0.4981, 0.5514], ["Ga", 0.6673, 0.8336, 0.5518], ["Ga", 0.5008, 0.0041, 0.5497], ["Ga", 0.6712, 0.3387, 0.5492], ["Ga", 0.8378, 0.6664, 0.5509], ["Ga", 0.8316, 0.1672, 0.5527], ["N", 0.1698, 0.6695, 0.5365], ["N", 0.3332, 0.002, 0.5372], ["N", 0.166, 0.1651, 0.5377], ["N", 0.3377, 0.5039, 0.5367], ["N", 0.5033, 0.8371, 0.5382], ["N", 0.4997, 0.3327, 0.5382], ["N", 0.6674, 0.6652, 0.5394], ["N", 0.8341, 0.0015, 0.5391], ["N", 0.6695, 0.1696, 0.5376], ["N", 0.8383, 0.5025, 0.537], ["N", 0.0014, 0.8314, 0.5369], ["N", 0.997, 0.3313, 0.5377], ["Ga", 0.1669, 0.6673, 0.4989], ["Ga", 0.3332, 0.0003, 0.4992], ["Ga", 0.1665, 0.1655, 0.4993], ["Ga", 0.335, 0.5013, 0.4989], ["Ga", 0.5009, 0.8341, 0.4997], ["Ga", 0.4998, 0.3332, 0.4996], ["Ga", 0.6669, 0.6664, 0.5002], ["Ga", 0.8333, 0.0007, 0.5002], ["Ga", 0.6676, 0.1672, 0.4996], ["Ga", 0.8342, 0.5009, 0.4992], ["Ga", 0.0001, 0.8326, 0.4992], ["Ga", 0.9981, 0.3325, 0.4993], ["N", 0.0, 0.5, 0.4867], ["N", 0.1667, 0.8333, 0.4867], ["N", 0.0, 0.0, 0.4867], ["N", 0.1667, 0.3333, 0.4867], ["N", 0.3333, 0.6667, 0.4867], ["N", 0.3333, 0.1667, 0.4867], ["N", 0.5, 0.5, 0.4867], ["N", 0.6667, 0.8333, 0.4867], ["N", 0.5, 0.0, 0.4867], ["N", 0.6667, 0.3333, 0.4867], ["N", 0.8333, 0.6667, 0.4867], ["N", 0.8333, 0.1667, 0.4867], ["Ga", 0.0, 0.5, 0.4483], ["Ga", 0.1667, 0.8333, 0.4483], ["Ga", 0.0, 0.0, 0.4483], ["Ga", 0.1667, 0.3333, 0.4483], ["Ga", 0.3333, 0.6667, 0.4483], ["Ga", 0.3333, 0.1667, 0.4483], ["Ga", 0.5, 0.5, 0.4483], ["Ga", 0.6667, 0.8333, 0.4483], ["Ga", 0.5, 0.0, 0.4483], ["Ga", 0.6667, 0.3333, 0.4483], ["Ga", 0.8333, 0.6667, 0.4483], ["Ga", 0.8333, 0.1667, 0.4483], ["N", 0.1667, 0.6667, 0.4358], ["N", 0.3333, 1.0, 0.4358], ["N", 0.1667, 0.1667, 0.4358], ["N", 0.3333, 0.5, 0.4358], ["N", 0.5, 0.8333, 0.4358], ["N", 0.5, 0.3333, 0.4358], ["N", 0.6667, 0.6667, 0.4358], ["N", 0.8333, 1.0, 0.4358], ["N", 0.6667, 0.1667, 0.4358], ["N", 0.8333, 0.5, 0.4358], ["N", 0.0, 0.8333, 0.4358], ["N", 1.0, 0.3333, 0.4358], ["Ga", 0.1667, 0.6667, 0.3974], ["Ga", 0.3333, 1.0, 0.3974], ["Ga", 0.1667, 0.1667, 0.3974], ["Ga", 0.3333, 0.5, 0.3974], ["Ga", 0.5, 0.8333, 0.3974], ["Ga", 0.5, 0.3333, 0.3974], ["Ga", 0.6667, 0.6667, 0.3974], ["Ga", 0.8333, 1.0, 0.3974], ["Ga", 0.6667, 0.1667, 0.3974], ["Ga", 0.8333, 0.5, 0.3974], ["Ga", 0.0, 0.8333, 0.3974], ["Ga", 1.0, 0.3333, 0.3974], ["N", 0.0, 0.5, 0.3848], ["N", 0.1667, 0.8333, 0.3848], ["N", 0.0, 0.0, 0.3848], ["N", 0.1667, 0.3333, 0.3848], ["N", 0.3333, 0.6667, 0.3848], ["N", 0.3333, 0.1667, 0.3848], ["N", 0.5, 0.5, 0.3848], ["N", 0.6667, 0.8333, 0.3848], ["N", 0.5, 0.0, 0.3848], ["N", 0.6667, 0.3333, 0.3848], ["N", 0.8333, 0.6667, 0.3848], ["N", 0.8333, 0.1667, 0.3848], ["Ga", 0.0, 0.5, 0.3465], ["Ga", 0.1667, 0.8333, 0.3465], ["Ga", 0.0, 0.0, 0.3465], ["Ga", 0.1667, 0.3333, 0.3465], ["Ga", 0.3333, 0.6667, 0.3465], ["Ga", 0.3333, 0.1667, 0.3465], ["Ga", 0.5, 0.5, 0.3465], ["Ga", 0.6667, 0.8333, 0.3465], ["Ga", 0.5, 0.0, 0.3465], ["Ga", 0.6667, 0.3333, 0.3465], ["Ga", 0.8333, 0.6667, 0.3465], ["Ga", 0.8333, 0.1667, 0.3465], ["N", 0.1667, 0.6667, 0.3339], ["N", 0.3333, 1.0, 0.3339], ["N", 0.1667, 0.1667, 0.3339], ["N", 0.3333, 0.5, 0.3339], ["N", 0.5, 0.8333, 0.3339], ["N", 0.5, 0.3333, 0.3339], ["N", 0.6667, 0.6667, 0.3339], ["N", 0.8333, 1.0, 0.3339], ["N", 0.6667, 0.1667, 0.3339], ["N", 0.8333, 0.5, 0.3339], ["N", 0.0, 0.8333, 0.3339], ["N", 1.0, 0.3333, 0.3339], ["H", 0.3333, 1.0, 0.3139], ["H", 0.1667, 0.1667, 0.3139], ["H", 0.3333, 0.5, 0.3139], ["H", 0.5, 0.8333, 0.3139], ["H", 0.6667, 0.6667, 0.3139], ["H", 0.6667, 0.1667, 0.3139], ["H", 0.8333, 0.5, 0.3139], ["H", 0.0, 0.8333, 0.3139], ["H", 1.0, 0.3333, 0.3139], ["Ga", 0.9981, 0.4996, 0.9994], ["Ga", 0.1621, 0.828, 0.0029], ["Ga", 0.001, 0.9985, 0.0003], ["Ga", 0.1689, 0.3376, 0.9999], ["Ga", 0.33, 0.6682, 0.9999], ["Ga", 0.3341, 0.1675, 0.0008], ["Ga", 0.5027, 0.4981, 0.9996], ["Ga", 0.6647, 0.8317, 0.0002], ["Ga", 0.4931, 0.9979, 0.9988], ["Ga", 0.6672, 0.3325, 0.9984], ["Ga", 0.8329, 0.6685, 0.0005], ["Ga", 0.8325, 0.1654, 0.0003], ["N", 0.1635, 0.6613, 0.0139], ["N", 0.3295, 0.9992, 0.0131], ["N", 0.1662, 0.1687, 0.0118], ["N", 0.3379, 0.5037, 0.012], ["N", 0.4989, 0.834, 0.0117], ["N", 0.503, 0.3333, 0.0128], ["N", 0.6651, 0.6669, 0.0128], ["N", 0.8328, 0.999, 0.0121], ["N", 0.6636, 0.1634, 0.0115], ["N", 0.8318, 0.5, 0.0119], ["N", 0.9977, 0.8338, 0.0139], ["N", 0.9991, 0.3316, 0.0125], ["Ga", 0.166, 0.6651, 0.0514], ["Ga", 0.3333, 0.0003, 0.0511], ["Ga", 0.1666, 0.1672, 0.0506], ["Ga", 0.3346, 0.501, 0.0505], ["Ga", 0.4997, 0.8335, 0.0505], ["Ga", 0.5012, 0.3339, 0.0508], ["Ga", 0.6663, 0.6665, 0.0509], ["Ga", 0.8333, 0.9999, 0.0507], ["Ga", 0.6658, 0.1663, 0.0503], ["Ga", 0.8331, 0.4999, 0.0504], ["Ga", 0.9993, 0.8333, 0.0515], ["Ga", 0.0001, 0.3334, 0.0507], ["N", 0.0, 0.5, 0.0635], ["N", 0.1667, 0.8333, 0.0635], ["N", 0.0, 0.0, 0.0635], ["N", 0.1667, 0.3333, 0.0635], ["N", 0.3333, 0.6667, 0.0635], ["N", 0.3333, 0.1667, 0.0635], ["N", 0.5, 0.5, 0.0635], ["N", 0.6667, 0.8333, 0.0635], ["N", 0.5, 0.0, 0.0635], ["N", 0.6667, 0.3333, 0.0635], ["N", 0.8333, 0.6667, 0.0635], ["N", 0.8333, 0.1667, 0.0635], ["Ga", 0.0, 0.5, 0.1019], ["Ga", 0.1667, 0.8333, 0.1019], ["Ga", 0.0, 0.0, 0.1019], ["Ga", 0.1667, 0.3333, 0.1019], ["Ga", 0.3333, 0.6667, 0.1019], ["Ga", 0.3333, 0.1667, 0.1019], ["Ga", 0.5, 0.5, 0.1019], ["Ga", 0.6667, 0.8333, 0.1019], ["Ga", 0.5, 0.0, 0.1019], ["Ga", 0.6667, 0.3333, 0.1019], ["Ga", 0.8333, 0.6667, 0.1019], ["Ga", 0.8333, 0.1667, 0.1019], ["N", 0.1667, 0.6667, 0.1144], ["N", 0.3333, 1.0, 0.1144], ["N", 0.1667, 0.1667, 0.1144], ["N", 0.3333, 0.5, 0.1144], ["N", 0.5, 0.8333, 0.1144], ["N", 0.5, 0.3333, 0.1144], ["N", 0.6667, 0.6667, 0.1144], ["N", 0.8333, 1.0, 0.1144], ["N", 0.6667, 0.1667, 0.1144], ["N", 0.8333, 0.5, 0.1144], ["N", 0.0, 0.8333, 0.1144], ["N", 1.0, 0.3333, 0.1144], ["Ga", 0.1667, 0.6667, 0.1528], ["Ga", 0.3333, 1.0, 0.1528], ["Ga", 0.1667, 0.1667, 0.1528], ["Ga", 0.3333, 0.5, 0.1528], ["Ga", 0.5, 0.8333, 0.1528], ["Ga", 0.5, 0.3333, 0.1528], ["Ga", 0.6667, 0.6667, 0.1528], ["Ga", 0.8333, 1.0, 0.1528], ["Ga", 0.6667, 0.1667, 0.1528], ["Ga", 0.8333, 0.5, 0.1528], ["Ga", 0.0, 0.8333, 0.1528], ["Ga", 1.0, 0.3333, 0.1528], ["N", 0.0, 0.5, 0.1653], ["N", 0.1667, 0.8333, 0.1653], ["N", 0.0, 0.0, 0.1653], ["N", 0.1667, 0.3333, 0.1653], ["N", 0.3333, 0.6667, 0.1653], ["N", 0.3333, 0.1667, 0.1653], ["N", 0.5, 0.5, 0.1653], ["N", 0.6667, 0.8333, 0.1653], ["N", 0.5, 0.0, 0.1653], ["N", 0.6667, 0.3333, 0.1653], ["N", 0.8333, 0.6667, 0.1653], ["N", 0.8333, 0.1667, 0.1653], ["Ga", 0.0, 0.5, 0.2037], ["Ga", 0.1667, 0.8333, 0.2037], ["Ga", 0.0, 0.0, 0.2037], ["Ga", 0.1667, 0.3333, 0.2037], ["Ga", 0.3333, 0.6667, 0.2037], ["Ga", 0.3333, 0.1667, 0.2037], ["Ga", 0.5, 0.5, 0.2037], ["Ga", 0.6667, 0.8333, 0.2037], ["Ga", 0.5, 0.0, 0.2037], ["Ga", 0.6667, 0.3333, 0.2037], ["Ga", 0.8333, 0.6667, 0.2037], ["Ga", 0.8333, 0.1667, 0.2037], ["N", 0.1667, 0.6667, 0.2163], ["N", 0.3333, 1.0, 0.2163], ["N", 0.1667, 0.1667, 0.2163], ["N", 0.3333, 0.5, 0.2163], ["N", 0.5, 0.8333, 0.2163], ["N", 0.5, 0.3333, 0.2163], ["N", 0.6667, 0.6667, 0.2163], ["N", 0.8333, 1.0, 0.2163], ["N", 0.6667, 0.1667, 0.2163], ["N", 0.8333, 0.5, 0.2163], ["N", 0.0, 0.8333, 0.2163], ["N", 1.0, 0.3333, 0.2163], ["H", 0.3333, 1.0, 0.2363], ["H", 0.1667, 0.1667, 0.2363], ["H", 0.3333, 0.5, 0.2363], ["H", 0.5, 0.8333, 0.2363], ["H", 0.6667, 0.6667, 0.2363], ["H", 0.6667, 0.1667, 0.2363], ["H", 0.8333, 0.5, 0.2363], ["H", 0.0, 0.8333, 0.2363], ["H", 1.0, 0.3333, 0.2363], ["O", 0.0823, 0.0217, 0.8634], ["Nb", 0.1945, 0.6616, 0.6102], ["Nb", 0.7894, 0.6013, 0.8954], ["O", 0.0476, 0.1894, 0.8294], ["Nb", 0.0039, 0.8326, 0.6102], ["O", 0.8673, 0.6595, 0.5866], ["O", 0.9043, 0.8703, 0.8202], ["O", 0.019, 0.3689, 0.9237], ["O", 0.3897, 0.5914, 0.7821], ["O", 0.8868, 0.4013, 0.8125], ["O", 0.4601, 0.4566, 0.5873], ["Nb", 0.6167, 0.8236, 0.7405], ["O", 0.8287, 0.1518, 0.9629], ["O", 0.4035, 0.3673, 0.9172], ["Nb", 0.0246, 0.8196, 0.847], ["Ga", 0.8362, 0.9977, 0.9502], ["Nb", 0.5074, 0.412, 0.8442], ["O", 0.3279, 0.3876, 0.7463], ["O", 0.286, 0.5828, 0.6841], ["Nb", 0.3894, 0.6338, 0.8314], ["O", 0.7263, 0.9583, 0.7209], ["O", 0.7772, 0.2578, 0.9105], ["O", 0.327, 0.8396, 0.6269], ["O", 0.3185, 0.5699, 0.9145], ["O", 0.0096, 0.3042, 0.6599], ["Nb", 0.7013, 0.8434, 0.6235], ["O", 0.1928, 0.5361, 0.6335], ["O", 0.4375, 0.9703, 0.9642], ["O", 0.8806, 0.7958, 0.8736], ["O", 0.413, 0.4541, 0.8167], ["O", 0.125, 0.7901, 0.9682], ["O", 0.6477, 0.4234, 0.8191], ["O", 0.1156, 0.5078, 0.8781], ["Nb", 0.9576, 0.3446, 0.8876], ["O", 0.9861, 0.4669, 0.9638], ["O", 0.4986, 0.0449, 0.5846], ["O", 0.8342, 0.6971, 0.9648], ["O", 0.1504, 0.6637, 0.9227], ["O", 0.1864, 0.8445, 0.586], ["O", 0.1641, 0.9485, 0.8235], ["Nb", 0.2921, 0.8602, 0.9411], ["O", 0.4869, 0.1684, 0.9186], ["O", 0.4333, 0.5128, 0.8648], ["Ga", 0.8709, 0.5011, 0.6032], ["Ga", 0.0626, 0.4764, 0.8004], ["O", 0.9879, 0.9839, 0.9634], ["O", 0.8384, 0.2731, 0.8549], ["O", 0.1117, 0.3634, 0.7808], ["Nb", 0.7931, 0.4343, 0.8404], ["O", 0.201, 0.5159, 0.8254], ["O", 0.137, 0.6421, 0.7817], ["O", 0.5244, 0.6526, 0.7201], ["Nb", 0.4898, 0.3053, 0.9403], ["O", 0.3602, 0.201, 0.9655], ["O", 0.9286, 0.6364, 0.835], ["O", 0.6628, 0.8279, 0.5878], ["Nb", 0.2423, 0.7093, 0.8879], ["O", 0.7661, 0.0397, 0.8074], ["O", 0.2561, 0.5933, 0.7391], ["O", 0.6788, 0.5474, 0.8626], ["O", 0.1851, 0.3548, 0.5825], ["Nb", 0.7487, 0.8636, 0.8066], ["O", 0.6064, 0.2927, 0.861], ["Ga", 0.8655, 0.1487, 0.8351], ["Nb", 0.1777, 0.1277, 0.8289], ["O", 0.6777, 0.8326, 0.9628], ["O", 0.3159, 0.6684, 0.5847], ["O", 0.2471, 0.2026, 0.7946], ["O", 0.9933, 0.9477, 0.5849], ["O", 0.3121, 0.1645, 0.5882], ["O", 0.388, 0.7783, 0.8098], ["O", 0.147, 0.7851, 0.8696], ["Nb", 0.9135, 0.9928, 0.8814], ["O", 0.8052, 0.1682, 0.5892], ["O", 0.9972, 0.1994, 0.8835], ["O", 0.0286, 0.5207, 0.5852], ["O", 0.6382, 0.652, 0.9125], ["O", 0.1714, 0.9727, 0.6277], ["O", 0.0191, 0.6658, 0.6235], ["Nb", 0.2983, 0.3209, 0.6029], ["O", 0.3085, 0.3653, 0.6393], ["O", 0.1931, 0.9423, 0.9301], ["O", 0.5558, 0.7219, 0.6399], ["O", 0.5036, 0.146, 0.6275], ["Ga", 0.4515, 0.5335, 0.901], ["O", 0.6747, 0.4367, 0.9153], ["Nb", 0.3442, 0.0029, 0.6127], ["O", 0.3424, 0.2302, 0.8479], ["Ga", 0.6567, 0.2031, 0.6034], ["O", 0.8673, 0.4897, 0.8793], ["O", 0.9203, 0.72, 0.9187], ["O", 0.7607, 0.0317, 0.637], ["Ga", 0.0112, 0.8343, 0.9477], ["O", 0.6974, 0.3648, 0.5852], ["Nb", 0.284, 0.3794, 0.7808], ["Nb", 0.906, 0.2085, 0.627], ["O", 0.7878, 0.9885, 0.8581], ["O", 0.8542, 0.8108, 0.6313], ["O", 0.2386, 0.3484, 0.6949], ["Ga", 0.6705, 0.6684, 0.9488], ["O", 0.3805, 0.8603, 0.9081], ["O", 0.5967, 0.7298, 0.8247], ["O", 0.7202, 0.8161, 0.7704], ["O", 0.4742, 0.8593, 0.7539], ["Ga", 0.8324, 0.3134, 0.9465], ["Nb", 0.3255, 0.714, 0.7746], ["Nb", 0.3304, 0.5229, 0.7162], ["O", 0.2952, 0.6785, 0.9642], ["Ga", 0.6293, 0.2668, 0.8955], ["O", 0.674, 0.3184, 0.9619], ["Nb", 0.2026, 0.4133, 0.6629], ["Nb", 0.1827, 0.5119, 0.9424], ["O", 0.3764, 0.7165, 0.8628], ["O", 0.1962, 0.3885, 0.9647], ["O", 0.0481, 0.1882, 0.6172], ["O", 0.826, 0.3396, 0.6249], ["O", 0.5405, 0.5006, 0.9637], ["O", 0.8509, 0.9665, 0.9158]]}, "definitions": "The barrier for holes is the channel's valence edge less the insulator's, and that for electrons is the insulator's conduction edge less the channel's. By our own rule, the glass's valence edge passes over one filled level for every 20 anions, which in oxides usually puts it 0.2 to 0.7 eV under the highest, and with nitrogen can put it further. Its conduction edge passes over up to as many empty levels that are spread over fewer than ten atoms.", "run_times": ["r²SCAN and HSE06 on the channel's crystal (4 atoms): 11 s on 16 vCPUs (Intel Xeon).", "melt, quench and vibrations of the glass with PET-MAD, 6 runs (96 atoms): 2,056 to 3,158 s each on 4 vCPUs (AMD EPYC).", "r²SCAN relaxation of the glass in the DFT code, 6 runs (96 atoms): 209 to 588 s each on 16 vCPUs (AMD EPYC, Intel Xeon).", "levels of the glass in the DFT code, once with HSE06 and twice with dielectric-dependent PBE0, 6 runs (96 atoms): 271 to 577 s each on 16 vCPUs (AMD EPYC, Intel Xeon).", "melt and quench of the insulator on the channel with PET-MAD, 10 runs (286 atoms): 802 to 1,728 s each on 16 vCPUs (AMD EPYC, Intel Xeon).", "r²SCAN relaxation of the stack in the DFT code, 10 runs (376 atoms): 570 to 1,506 s each on 16 vCPUs (Intel Xeon)."]}